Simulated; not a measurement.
{"formula": "Ca3Zn4Al2", "space_group": "C2/m", "property": "orbital make-up of the electronic states", "method": {"name": "r²SCAN, with Löwdin's projections of the states", "program": "our DFT code", "known_error": "In our tests on 61 crystals, our DFT code and VASP agreed within 0.05 eV on a centre and 1 point on a share nine times in ten, but another choice of orbitals often changes a share by 10 to 60% of itself, and typically moves a centre by 0.1 eV, or by 0.3 for an early metal's d and 0.7 for a metal's p."}, "notes": ["Our DFT code projects the states on free atoms' orbitals, made orthogonal by Löwdin's method, and our own script averages over energy, so counts and shares are approximate.", "A shell's centre is the mean energy of the middle 80% of its filled states, over all its element's atoms, and its marks are the means around their 10% and 90% points. Its count includes its share of the bonds, so a formally empty shell has one too.", "In our tests against measurement (in arXiv:1505.05245 and arXiv:2007.11150), r²SCAN put the d states of Zn and Cd 1.6 to 3.2 eV too high.", "Energies are from the Fermi level, and states are counted down to −17 eV. A shell may have gaps between its marks, so its centre is a mean and needn't be a level. Weight in a distant band can pull a mark far out, and the centre too.", "Densities of states are of both spins, and are converged to about 5%, except beside narrow peaks and in dips. Those at the Fermi level are averaged over about 0.1 eV, so beside a steep edge they take in its tail.", "The rest of the states lies in shells that aren't named, such as most elements' outer s, or in no orbital, as between the atoms. Most metals' empty p shells aren't projected on, so their neighbours' counts and shares take in part of that weight.", "The empty d shell of Ca is projected on for the shares, and not for the counts.", "The d shell of Ca is wide enough to take in part of the neighbours' states, so its weight at the Fermi level can be too high."], "values": {"filled_shells": {"Zn 3d": {"electrons_per_atom": 10.0, "centre_eV": -7.3, "lower_mark_eV": -7.6, "upper_mark_eV": -7.1}, "Al 3p": {"electrons_per_atom": 3.4, "centre_eV": -1.92, "lower_mark_eV": -5.4, "upper_mark_eV": -0.3}}, "states_at_the_fermi_level_per_eV_per_atom": 0.43, "mean_states_per_eV_per_atom_in_ranges_from_the_fermi_level": {"−1.5 to 0 eV": 0.51, "−0.3 to 0 eV": 0.53, "0 to 0.3 eV": 0.39, "0 to 1.5 eV": 0.42}, "shares_at_the_fermi_level_percent": {"Ca 3d": 36, "Al 3p": 30, "Zn 3d": 1, "the rest": 33}, "states_at_the_fermi_level_per_eV_per_atom_of_its_element": {"Ca 3d": 0.47, "Zn 3d": 0.008, "Al 3p": 0.58}}, "structure": {"cell": {"a": 10.936, "b": 4.467, "c": 8.57, "beta": 110.93}, "sites": [["Ca", "2a", 0, 0, 0], ["Ca", "4i", 0.3609, 0, 0.3119], ["Zn", "4i", 0.0887, 0, 0.4223], ["Zn", "4i", 0.2733, 0, 0.9353], ["Al", "4i", 0.3426, 0, 0.6767]], "relaxed_in": "r²SCAN", "starting_structure": "a calculated one from the Alexandria database"}, "ground_state": {"method": "r²SCAN", "program": "our DFT code", "energy_above_hull_meV_per_atom": 21, "magnetic_order": "none"}, "notes_on_the_results": {"notes": ["Within 1.5 eV of the Fermi level the density of states, per eV and atom and averaged over about 0.1 eV, is highest (0.61) at −0.80 eV. Within 1.5 eV of the Fermi level it is lowest (0.38) at +0.25 eV."]}, "run_times": {"this_property": ["Our DFT code, r²SCAN single point with density of states, 2 runs (9 atoms, 405 k-points, 2,048-point k-mesh for the density of states): 34 to 35 s each on 16 vCPUs (AMD EPYC).", "Of these, the runs added for the analysis of the shells (methods run: r²SCAN) used 9.1 vCPU-minutes.", "Of these, the runs added for the analysis of the Fermi level (methods run: r²SCAN) used 9.3 vCPU-minutes.", "A calculation may also rest on runs that weren't added for it."]}}